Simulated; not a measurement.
{"formula": "Ba3Ga3Ge2", "space_group": "Cmcm", "property": "electric field gradients and quadrupole couplings", "method": {"name": "r²SCAN", "program": "dft", "known_error": "In our tests on 74 crystals, 83 quadrupole couplings of various elements lay typically 10% from the measured ones, and within 25% four times in five, though small ones can be far off."}, "notes": ["The gradients are for atoms at rest. Vzz is the tensor's principal value of largest size. A coupling is the size of eQVzz/h, for the isotope's tabulated quadrupole moment Q (Stone, IAEA, INDC(NDS)-0833, 2021). A site's number counts its element's sites in the structure's order."], "caution": "Some of these results are doubtful; see the notes after them.", "structure": {"cell": {"a": 4.362, "b": 12.791, "c": 16.921}, "sites": [["Ba", "4c", 0, 0.0234, 0.25], ["Ba", "8f", 0, 0.3338, 0.0943], ["Ga", "4c", 0, 0.7431, 0.25], ["Ga", "8f", 0, 0.067, 0.0507], ["Ge", "8f", 0, 0.3744, 0.6176]], "relaxed_in": "r²SCAN", "starting_structure": "a calculated one from the Alexandria database"}, "values": {"sites": {"Ba1": {"Vzz_1e21_V_per_m2": -2.93, "asymmetry": 0.27, "isotope": "137Ba", "quadrupole_coupling_size_MHz": 16.7, "highest_NQR_line_MHz": 8.45}, "Ba2": {"Vzz_1e21_V_per_m2": 5.44, "asymmetry": 0.68, "isotope": "137Ba", "quadrupole_coupling_size_MHz": 31.1, "highest_NQR_line_MHz": 16.7}, "Ga1": {"Vzz_1e21_V_per_m2": -3.46, "asymmetry": 0.2, "Vzz_axis": "along b", "isotope": "69Ga", "quadrupole_coupling_size_MHz": 14.3, "highest_NQR_line_MHz": 7.19}, "Ga2": {"Vzz_1e21_V_per_m2": -3.27, "asymmetry": 0.25, "Vzz_axis": "at 15° to its shortest bond (to Ga)", "isotope": "69Ga", "quadrupole_coupling_size_MHz": 13.5, "highest_NQR_line_MHz": 6.83}, "Ge": {"Vzz_1e21_V_per_m2": -8.47, "asymmetry": 0.12, "isotope": "73Ge", "quadrupole_coupling_size_MHz": 40.2, "highest_NQR_line_MHz": 6.68}}}, "ground_state": {"method": "r²SCAN", "program": "dft", "energy_above_hull_meV_per_atom": 53, "magnetic_order": "none"}, "notes_on_the_results": {"notes": ["By Löwdin's projections, Ga1's p orbital along the axis of Vzz holds 0.76 electrons, and the two across it 0.66 each on average; Ga2's p orbital along the axis of Vzz holds 0.74 electrons, and the two across it 0.72 each on average. These counts move charge from anions to cations, so they compare only between sites with like neighbours, and to about 0.03 electron. In our tests an imbalance of under 0.2 electron followed the gradient poorly.", "At Ba1, Ba2 and Ge, a coarser mesh of k-points may change the gradient by up to a quarter, or by 0.04 × 10²¹ V/m² where it is small."]}, "run_times": {"this_property": ["r²SCAN single point with electric field gradients, 2 runs (16 atoms): 17 s (192 k-points) and 39 s (450 k-points) on 16 vCPUs (AMD EPYC).", "r²SCAN single point (16 atoms, 192 k-points): 25 s on 16 vCPUs (AMD EPYC).", "Together these used 22 vCPU-minutes."]}}